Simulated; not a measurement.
{"formula": "Co3Al", "space_group": "Fm-3m", "property": "relaxed structure and formation energy", "method": {"name": "r²SCAN", "program": "dft", "known_error": "On magnetic metals in our tests, it missed measured formation enthalpies by 0.08 eV per atom and volumes by 2% on average. Its competing phases and elements may have used one too. Put on one zero, their energies agreed within 0.13 meV per atom in nine of ten, but about one magnetic run in fifty ended in another state."}, "notes": ["A learned potential took the relaxation's first steps, and DFT finished it. No distortion of lower symmetry was looked for, except any that an order of spins or orbitals brings, so the crystal may be unstable against one.", "The hull is built from a list of measured and predicted phases of these elements, in the same method. Most of those were relaxed by a learned potential and then loosely by DFT, which in a few left the potential's cell as it was.", "In our tests the cohesive energies of 22 transition metals missed by 0.4 eV per atom on average, and a compound carries its elements' errors in proportion.", "The states at the Fermi level are averaged over about 0.1 eV.", "A label such as Co1 counts that element's sites, in the structure's order.", "The formation energy is relative to ferromagnetic fcc Co (lower in r²SCAN than its usual form) and fcc Al.", "r²SCAN puts the magnetic metals Cr, Fe and Co too low in energy beside many of their compounds, so one that has been made can seem unstable, most of all where that element is among its competing phases. In our tests, the formation energies of CoSb, Co₂P, Zr₂Co, HfCo₂, FeGe, FeSi and Cr₃Si lay about 0.1 to 0.2 eV per atom above measured ones, but those of Pt's alloys with Cr or Fe (CrPt₃, FePt, FePt₃ and Fe₃Pt) lay about as far below.", "r²SCAN can give a metal moments that are too large, or that the real one lacks, and can choose the wrong order."], "caution": "Some of these results are doubtful; see the notes after them.", "structure": {"cell": {"a": 5.656}, "sites": [["Co", "4a", 0, 0, 0], ["Co", "8c", 0.25, 0.25, 0.25], ["Al", "4b", 0.5, 0.5, 0.5]], "relaxed_in": "r²SCAN", "before_relaxation": {"source": "a calculated one from the Alexandria database", "space_group": "Fm-3m", "cell": {"a": 5.67}, "sites": [["Co", "4a", 0, 0, 0], ["Co", "8c", 0.25, 0.25, 0.25], ["Al", "4b", 0.5, 0.5, 0.5]]}}, "values": {"formation_energy_eV_per_atom": -0.225, "energy_above_hull_meV_per_atom": 43, "cohesive_energy_eV_per_atom": 4.67, "band_gap_eV": 0.0, "states_at_fermi_level_per_eV_per_atom": 0.71, "unenhanced_sommerfeld_coefficient_mJ_per_K2_per_mol_of_atoms": 1.68, "density_g_per_cm3": 7.48, "volume_Å3_per_atom": 11.31, "magnetic_order": "ferromagnetic", "kind_of_order_is_decided_in_this_method": true, "net_moment_μB_per_formula_unit": 4.88, "dimensions_of_bonding": 3, "is_polar": false, "nearest_neighbours_Å": {"Co–Al": 2.45, "Co–Co": 2.45}, "neighbours": {"Co1": "8 Co at 2.45 Å and 6 Al at 2.83 Å", "Co2": "10 Co (4 at 2.45 and 6 at 2.83 Å) and 4 Al at 2.45 Å", "Al": "14 Co (8 at 2.45 and 6 at 2.83 Å)"}, "shortest_distances_of_other_pairs_Å": {"Al–Al": 4.0}, "lowest_mixture_of_other_formulas": [{"formula": "CoAl", "space_group": "Pm-3m", "share_of_atoms": 0.5, "formation_energy_eV_per_atom": -0.537, "structure_is_from": "the Materials Project"}, {"formula": "Co", "share_of_atoms": 0.5}], "energy_above_that_mixture_meV_per_atom": 43}, "notes_on_the_results": {"notes": ["Learned potentials relaxed some other structures of this formula and put them higher, and DFT didn't calculate them, so one may still be lower. The nearest are in space groups Pm-3m and P6_3/mmc, and are estimated to lie about 55 and 105 meV per atom higher.", "The relaxed crystal is itself among the listed phases, one built by analogy with a form of Fe₃Al."]}, "run_times": {"relaxation_and_ground_state": ["The learned potential PET-OMat, first guess at the structure, which DFT may not use (4 atoms): 5 s on 4 vCPUs (Intel Xeon).", "r²SCAN single point, 6 runs: from 4 s (4 atoms, 1,024 k-points, light settings) to 13 s (8 atoms, 512 k-points, spin-polarised, light settings) on 4 vCPUs (AMD EPYC), summing to 49 s.", "r²SCAN single point, 3 runs (spin-polarised): from 8 s (8 atoms, 1,323 k-points) to 21 s (16 atoms, 490 k-points) on 16 vCPUs (AMD EPYC), summing to 39 s.", "r²SCAN relaxation (4 atoms, 1,024 k-points, spin-polarised, 5 steps): 11 s on 4 vCPUs (AMD EPYC).", "r²SCAN relaxation, 4 runs (spin-polarised): from 7 s (4 atoms, 17×17×17 k-mesh, 5 steps) to 20 s (16 atoms, 210 k-points, 8 steps) on 16 vCPUs (AMD EPYC), summing to 44 s.", "r²SCAN single point, 3 runs (spin-polarised, light settings): from 29 s (4 atoms, 1,024 k-points) to 45 s (8 atoms, 512 k-points) on 4 vCPUs (AMD EPYC), summing to 1.9 min.", "r²SCAN single point with band energies (4 atoms, 17×17×17 k-mesh, bands at 177 k-points, spin-polarised): 16 s on 4 vCPUs (AMD EPYC).", "Together these used 35 vCPU-minutes."]}}